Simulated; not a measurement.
{"formula": "SnGe7Te8", "space_group": "R3m", "property": "Bader charges", "method": {"name": "r²SCAN+rVV10, with Bader's analysis of the density", "program": "our DFT code", "known_error": "In our tests on over 100 crystals, our DFT code's and VASP's mean charges of an element differed by 0.01 e in the median, and by about 0.3 e at most, in perchlorates, where our DFT code's match a calculation with all the electrons."}, "notes": ["A Bader charge is not an oxidation state: in a salt it's usually smaller, and in an alloy it also counts how the atoms share the space.", "Our own script averages the atoms' charges, and gives any maximum of the density on a bond between two like atoms of a non-metal or metalloid to those atoms.", "The values leave out spin–orbit coupling.", "The remaining notes are on the crystal's structure and ground state.", "The ground state's two gaps alone don't show whether spin–orbit coupling has inverted the bands."], "caution": "The crystal's structure or ground state is in some doubt; see the notes after the results.", "values": {"mean_charges_e": {"Sn": 0.66, "Ge": 0.4, "Te": -0.43}, "mean_basin_volumes_Å3": {"Sn": 24.7, "Ge": 21.3, "Te": 34.1}}, "structure": {"cell": {"a": 8.415, "c": 21.837}, "sites": [["Sn", "3a", 0, 0, 0], ["Ge", "3a", 0, 0, 0.4979], ["Ge", "9b", 0.1672, 0.8328, 0.3267], ["Ge", "9b", 0.1662, 0.8338, 0.8279], ["Te", "3a", 0, 0, 0.2611], ["Te", "3a", 0, 0, 0.7614], ["Te", "9b", 0.1619, 0.8381, 0.5923], ["Te", "9b", 0.1685, 0.8315, 0.0964]], "relaxed_in": "r²SCAN+rVV10", "starting_structure": "an ordered model of a disordered alloy, made by putting other elements into a structure from the Materials Project or the Crystallography Open Database and relaxing it with the learned potential PET-OMat"}, "ground_state": {"method": "r²SCAN+rVV10", "program": "our DFT code", "energy_above_hull_meV_per_atom": 30, "magnetic_order": "none"}, "notes_on_the_results": {"notes": ["The remaining notes are on the crystal's structure and ground state.", "In r²SCAN+rVV10, a gap as narrow as this crystal's is often half the real one, or less."]}, "run_times": {"this_property": ["Our DFT code, r²SCAN+rVV10 single point with Bader charges (16 atoms, 108 k-points): 35 s on 4 vCPUs (AMD EPYC)."]}}